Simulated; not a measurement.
{"formula": "TlMn2O4", "space_group": "C2/c", "property": "magnetic ground state among collinear orders", "method": {"name": "r²SCAN+U (U = 1.7 eV on Mn)", "program": "dft", "known_error": "On oxides and halides with a U in our tests, it told rightly whether a magnet has a net moment or is an antiferromagnet in 158 of 184, missed measured ordered moments by 0.3 μB on average, and gave an order to 10 of 11 that really have none. Its competing phases and elements may have used any of our builds. Put on one zero, their energies agreed within 0.13 meV per atom in nine of ten, but about one magnetic run in fifty ended in another state."}, "notes": ["The moments are spins alone, and a site's is that within a sphere whose radius is about 0.4 of its atom's shortest bond.", "A label such as Mn1 counts that element's sites, in the structure's order.", "The values with spin–orbit coupling rest on a further run, with no atom moved and the spins started along c. All the others leave it out."], "caution": "Some of these results are doubtful; see the notes after them.", "values": {"magnetic_order": "antiferromagnetic", "kind_of_order_is_decided_in_this_method": false, "net_moment_μB_per_formula_unit": 0.0, "site_moments_μB": {"Mn1": [4.06, -4.06], "Mn2": [3.42, -3.42], "O1": [0.05, -0.05, 0.0], "O2": [0.02, -0.02]}, "with_spin_orbit": {"sizes_of_spin_moments_μB": {"Mn": {"from": 3.42, "to": 4.06}}}, "without_it_on_the_same_k_points": {"sizes_of_spin_moments_μB": {"Mn": {"from": 3.42, "to": 4.06}}}, "list_of_orders": [{"order": "the ground state's order (spins opposed in none of the Mn1–Mn2 pairs at 3.10 Å, half of the Mn1–Mn1 pairs at 3.15 Å and half of the Mn2–Mn2 pairs at 3.20 Å)", "energy_meV_per_magnetic_atom": -6.0}, {"order": "spins opposed in half of the Mn1–Mn2 pairs at 3.10 Å, all of the Mn1–Mn1 pairs at 3.15 Å and none of the Mn2–Mn2 pairs at 3.20 Å", "energy_meV_per_magnetic_atom": -4.4}, {"order": "spins opposed in half of the Mn1–Mn2 pairs at 3.10 Å, half of the Mn1–Mn1 pairs at 3.15 Å and half of the Mn2–Mn2 pairs at 3.20 Å", "energy_meV_per_magnetic_atom": -4.4}, {"order": "spins opposed in all of the Mn1–Mn2 pairs at 3.10 Å, all of the Mn1–Mn1 pairs at 3.15 Å and all of the Mn2–Mn2 pairs at 3.20 Å", "energy_meV_per_magnetic_atom": -0.6}, {"order": "parallel spins", "energy_meV_per_magnetic_atom": 0}]}, "structure": {"cell": {"a": 8.646, "b": 8.816, "c": 6.291, "beta": 132.01}, "sites": [["Tl", "4e", 0, 0.388, 0.25], ["Mn", "4a", 0, 0, 0], ["Mn", "4c", 0.25, 0.25, 0], ["O", "8f", 0.0204, 0.241, 0.9907], ["O", "8f", 0.2221, 0.0295, 0.9611]], "relaxed_in": "r²SCAN+U (U = 1.7 eV on Mn)", "starting_structure": "a calculated one from the Alexandria database"}, "ground_state": {"method": "r²SCAN+U", "program": "dft", "energy_above_hull_meV_per_atom": 84}, "notes_on_the_results": {"notes": ["By their coarse meshes of k-points, the list's energies can be several meV off.", "Another structure of this formula, one built by analogy with a form of BaMn₂O₄, in space group P2_1/m, lies 73 meV per atom below the crystal.", "Spins are parallel out to 3.09 Å, and opposed in half of the Mn1–Mn1 pairs at 3.15 Å and in half of the Mn1–Mn2 pairs at 3.21 Å. The spins form (001) layers 2.3 Å apart, two up and two down.", "This is the lowest state found from 15 collinear starts. The list's distances and energies, per Mn, are from rougher runs with fewer k-points, on the structure relaxed from parallel spins. With the two compared states relaxed and with the full k-points, this state lies 10.8 meV per Mn below parallel spins. The list leaves out further states, from −2.6 up.", "In its magnetic order, a distortion shifts atoms by up to 0.01 Å, which is averaged out in the structure that is given. Before that averaging, Mn2 has 6 O (4 at 1.95 to 1.96 and 2 at 2.30 to 2.33 Å).", "The electrons with a U may settle in several states, and this is the lowest that a search found in this cell.", "The crystal comes out as a metal with its U, which suits insulators: a U favours moments, and an order of charges or orbitals that would open a gap can be missed."]}}